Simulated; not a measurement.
{"formula": "K2Ca(CO3)2", "space_group": "R-3m", "property": "the elastic constants, and the bulk, shear and Young's moduli, in a hybrid", "method": {"name": "small strains in a hybrid, starting from the crystal as relaxed in B3LYP", "program": "dft", "run_in": "B3LYP", "as_run": ["The DFT code strained the relaxed crystal in B3LYP. Its stresses are corrected for a coarse k-mesh by runs of r²SCAN."], "by_quantity": ["bulk modulus: B3LYP, Hill's mean"], "in_general": "The crystal is strained slightly along each independent direction, in the hybrid that relaxed it and its own magnetic order. Each cell's atoms are relaxed on a coarse k-mesh, and r²SCAN's change of stress on a fine one corrects for that, except in a magnetic or correlated insulator, or where a strain nearly closes r²SCAN's gap. The moduli are Hill's means at 0 K. The DFT code relaxes the crystal and each strained cell's atoms, and gives the stresses. Our own scripts combine them and fit the constants."}, "notes": ["The DFT code strained the relaxed crystal in B3LYP. Its stresses are corrected for a coarse k-mesh by runs of r²SCAN."], "caution": "Some of these results are doubtful; see the notes after them.", "values": {"bulk_modulus_in_GPa": 44, "shear_modulus_in_GPa": 22, "Young's_modulus_in_GPa": 57}, "structure": {"cell": {"a": 5.412, "c": 18.664}, "sites": [["K", "6c", 0, 0, 0.2086], ["Ca", "3a", 0, 0, 0], ["C", "6c", 0, 0, 0.4109], ["O", "18h", 0.1373, 0.8627, 0.5886]], "relaxed_in": "B3LYP", "starting_structure": "a measured one from the Crystallography Open Database"}, "notes_on_the_results": {"notes": ["Elastic constants in GPa (atoms relaxed under strains of about 1%, x along a and y in the plane of a and b): C₁₁ = 114, C₁₂ = 34.5, C₁₃ = 22.4, C₃₃ = 47.2, C₄₄ = 13.6, C₁₄ = −7.9.", "A polycrystal, by Hill's mean: bulk modulus 43.7 GPa, shear modulus 22.4 GPa, Young's modulus 57.4 GPa, Poisson's ratio 0.28. The crystal is so anisotropic that the mean is only a rough guide, since Reuss's and Voigt's bounds put the shear modulus between 18.4 and 26.4 GPa.", "Held at B3LYP's lattice and not its own, and with its atoms relaxed, r²SCAN gives a bulk modulus of 38.0 GPa and a shear modulus of 22.4 GPa."]}, "run_times": {"this_calculation": ["r²SCAN relaxation in a fixed cell for the elastic constants (11 atoms, 162 k-points, 4 steps): 7 s on 4 vCPUs (AMD EPYC).", "r²SCAN relaxation in a fixed cell for the elastic constants, 4 runs (11 atoms, 162 k-points): from 7 s (6 steps) to 11 s (7 steps) on 16 vCPUs, summing to 33 s.", "B3LYP relaxation in a fixed cell for the elastic constants, 4 runs (11 atoms, 25 k-points): from 7 s (4 steps) to 11 s (5 steps) on 16 vCPUs, summing to 36 s.", "r²SCAN single point for the elastic constants, 8 runs (11 atoms): from 3 s (25 k-points) to 8 s (162 k-points) on 4 vCPUs (AMD EPYC), summing to 43 s.", "Together these used 22 vCPU-minutes."]}}